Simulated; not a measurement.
{"material": "amorphous La₀.₉Hf₀.₁O₀.₉₄N₀.₄ on Ge", "family": "amorphous insulators on silicon, germanium and other cubic channels", "design": {"channel": "Ge", "host": "La", "guest": "Hf", "share": 0.1, "nitrogen": 0.3}, "what": "one periodic stack of amorphous La₀.₉Hf₀.₁O₀.₉₄N₀.₄ and Ge(001), with two interfaces", "formula": "Hf5La44Ge88N24O56", "method": "A stack is periodic, with two abrupt interfaces on Ge(001), and has no native oxide, interlayer, hydrogen or fixed charge. The insulator has just enough extra anions to take the electrons of the faces' cut bonds. The insulator was melted and quenched between the faces by the learned potential PET-MAD, with every mass set to 25 u, under restraints that keep the channel whole, its back bonds free of anions, the anions apart and the film unpolarised. Then r²SCAN relaxed it for up to about eight steps at one k-point, with the channel's inner planes held, and lined up the two sides by the potentials at their atoms. The insulator's edges are medians over 6 cells of the glass alone, which PET-MAD quenched and r²SCAN relaxed. They are from PBE0 with 1/ε∞ of exact exchange, in one snapshot of PET-MAD's zero-point and 300 K vibrations. The channel's edges are HSE06's at r²SCAN's lattice, with the valence edge raised as spin–orbit coupling raises r²SCAN's. The code is our DFT code, but for the channel's lattice and spin–orbit shift and the glass's ε∞, which are VASP's.", "check_against_measurements": {"summary": "This method failed its check, against internal photoemission from one group on 12 channels and photoemission from seven groups on silicon. Between channels, a change in the insulator's conduction edge over the channel's valence edge was 0.68 eV off (root mean square), where 0.5 was allowed and predicting no change gives 0.70. A change of insulator was 0.69 eV off for electrons, against 0.64, and 0.87 for holes, against 0.92. Without silica, both were about twice as far off as predicting no change. Against internal photoemission, the conduction edges of insulators other than silica lay 0.5 eV too low on silicon, on average, and 0.5 eV too high on germanium. Barriers for holes were 0.7 eV too high on average, and Al₂O₃'s and HfO₂'s on silicon 0.9 to 2.3 eV too high. Nine of the alloy channels weren't compared, SiGe among them. The channel's gap, which the barrier for electrons subtracts, is unchecked, as are the density, the permittivity and the bonds.", "properties": {}}, "caveats": ["The potential feels no long-range field, and it sets where the ions near the interface end up, and so the interface's dipole. Melting eight pairs again in r²SCAN moved their mean barriers by up to 0.7 eV, and the standard errors leave that out.", "A stack has a gap if r²SCAN gives it over 0.3 eV at its one k-point. The others are averaged in, and the mean is unsound if they are the majority.", "By our own rule, a cell is partly crystallised if its cations' strongest Bragg peak is over half a perfect crystal's. Glassy ones have 0.15 to 0.4 of it, and some lie between.", "The hybrid's gaps of these glasses can miss those of real films by about 2 eV either way. Silica's is 9.9 eV against a measured 8.9 (Afanas'ev and Stesmans, 2000)."], "against_photoemission": "This very pair wasn't compared. In the check's Hf₂La₂O₇ on Ge, the insulator's conduction edge over the channel's valence edge is 0.71 eV above one group's measured value, and the barrier for holes is 0.65 eV below what follows from that group's gap of the insulator. Nitrogen moves the valence edge, and this design may miss by another amount.", "this_stack": {"electron_barrier_ev": null, "hole_barrier_ev": null, "r2scan_gap_at_one_k_point_ev": 0.156}, "mean_of_all_stacks": {"electron_barrier_ev": null, "hole_barrier_ev": null, "percent_with_a_gap": 40.0}, "partly_crystallised": false, "strongest_bragg_peak_of_the_cations": 0.243, "mean_atom_of_the_channel_faces": {"bonds_to_insulator_anions": 1.875, "bonds_to_insulator_cations": 0.0, "bonds_along_the_face": 0.0, "share_with_under_four_bonds": 0.125}, "largest_force_left_ev_angstrom": 1.169, "quench_ps": 14.1, "structure_from_learned_potential": {"lattice_angstrom": [[11.361, 0.0, 0.0], [0.0, 11.361, 0.0], [0.0, 0.0, 34.103]], "sites_fractional": [["Ge", 0.9863, 0.9788, 0.4236], ["Ge", 0.2882, 0.2827, 0.4147], ["Ge", 0.0268, 0.5324, 0.4245], ["Ge", 0.2402, 0.7288, 0.4124], ["Ge", 0.5261, 0.0196, 0.4087], ["Ge", 0.7239, 0.2418, 0.4277], ["Ge", 0.4994, 0.4955, 0.4153], ["Ge", 0.7796, 0.7822, 0.4173], ["Ge", 0.1239, 0.3814, 0.3793], ["Ge", 0.3811, 0.1342, 0.3709], ["Ge", 0.1224, 0.8751, 0.3761], ["Ge", 0.379, 0.6188, 0.3711], ["Ge", 0.6321, 0.3742, 0.3755], ["Ge", 0.8791, 0.1353, 0.3834], ["Ge", 0.6343, 0.8721, 0.3717], ["Ge", 0.8835, 0.6285, 0.3779], ["Ge", 0.0014, 0.2514, 0.3369], ["Ge", 0.25, 0.001, 0.3344], ["Ge", 0.0006, 0.7516, 0.3333], ["Ge", 0.2457, 0.4969, 0.333], ["Ge", 0.5076, 0.2567, 0.3313], ["Ge", 0.7588, 0.0094, 0.335], ["Ge", 0.502, 0.7505, 0.3322], ["Ge", 0.7555, 0.5031, 0.3352], ["Ge", 0.125, 0.125, 0.2915], ["Ge", 0.375, 0.375, 0.2915], ["Ge", 0.125, 0.625, 0.2915], ["Ge", 0.375, 0.875, 0.2915], ["Ge", 0.625, 0.125, 0.2915], ["Ge", 0.875, 0.375, 0.2915], ["Ge", 0.625, 0.625, 0.2915], ["Ge", 0.875, 0.875, 0.2915], ["Ge", 0.0, 0.0, 0.2498], ["Ge", 0.25, 0.25, 0.2498], ["Ge", 0.0, 0.5, 0.2498], ["Ge", 0.25, 0.75, 0.2498], ["Ge", 0.5, 0.0, 0.2498], ["Ge", 0.75, 0.25, 0.2498], ["Ge", 0.5, 0.5, 0.2498], ["Ge", 0.75, 0.75, 0.2498], ["Ge", 0.125, 0.375, 0.2082], ["Ge", 0.375, 0.125, 0.2082], ["Ge", 0.125, 0.875, 0.2082], ["Ge", 0.375, 0.625, 0.2082], ["Ge", 0.625, 0.375, 0.2082], ["Ge", 0.875, 0.125, 0.2082], ["Ge", 0.625, 0.875, 0.2082], ["Ge", 0.875, 0.625, 0.2082], ["Ge", 0.0, 0.25, 0.1666], ["Ge", 0.25, 0.0, 0.1666], ["Ge", 0.0, 0.75, 0.1666], ["Ge", 0.25, 0.5, 0.1666], ["Ge", 0.5, 0.25, 0.1666], ["Ge", 0.75, 0.0, 0.1666], ["Ge", 0.5, 0.75, 0.1666], ["Ge", 0.75, 0.5, 0.1666], ["Ge", 0.125, 0.125, 0.1249], ["Ge", 0.375, 0.375, 0.1249], ["Ge", 0.125, 0.625, 0.1249], ["Ge", 0.375, 0.875, 0.1249], ["Ge", 0.625, 0.125, 0.1249], ["Ge", 0.875, 0.375, 0.1249], ["Ge", 0.625, 0.625, 0.1249], ["Ge", 0.875, 0.875, 0.1249], ["Ge", 0.9995, 0.9972, 0.082], ["Ge", 0.2521, 0.2506, 0.0829], ["Ge", 0.9974, 0.5041, 0.0834], ["Ge", 0.2497, 0.7557, 0.08], ["Ge", 0.4985, 0.9978, 0.0805], ["Ge", 0.7479, 0.2529, 0.0825], ["Ge", 0.5028, 0.4974, 0.0803], ["Ge", 0.7545, 0.7492, 0.0807], ["Ge", 0.1167, 0.3725, 0.0441], ["Ge", 0.3737, 0.1315, 0.0384], ["Ge", 0.1315, 0.8917, 0.0356], ["Ge", 0.3793, 0.6277, 0.0383], ["Ge", 0.6372, 0.3796, 0.0355], ["Ge", 0.867, 0.1192, 0.0429], ["Ge", 0.6259, 0.8693, 0.038], ["Ge", 0.8832, 0.6217, 0.036], ["Ge", 0.9913, 0.2466, 0.0035], ["Ge", 0.2134, 0.0611, 0.9913], ["Ge", 0.0344, 0.7348, 0.9947], ["Ge", 0.2272, 0.5095, 0.0021], ["Ge", 0.527, 0.2277, 0.997], ["Ge", 0.7398, 0.0135, 0.9946], ["Ge", 0.5569, 0.6942, 0.0006], ["Ge", 0.8001, 0.466, 0.9887], ["N", 0.6929, 0.632, 0.72], ["La", 0.4899, 0.1966, 0.4775], ["La", 0.8663, 0.3688, 0.6504], ["O", 0.6055, 0.1, 0.5257], ["La", 0.4824, 0.7748, 0.4669], ["La", 0.7451, 0.2077, 0.9245], ["O", 0.3861, 0.8402, 0.6049], ["N", 0.398, 0.3843, 0.4367], ["O", 0.8896, 0.3409, 0.771], ["Hf", 0.3618, 0.3563, 0.914], ["La", 0.6968, 0.5283, 0.862], ["O", 0.3944, 0.1372, 0.6135], ["O", 0.2347, 0.6788, 0.878], ["O", 0.0683, 0.0065, 0.4669], ["N", 0.8136, 0.9803, 0.9478], ["N", 0.6197, 0.1078, 0.9768], ["O", 0.958, 0.9584, 0.608], ["La", 0.3196, 0.5214, 0.4911], ["O", 0.0106, 0.7206, 0.8066], ["La", 0.6668, 0.9096, 0.8504], ["La", 0.6061, 0.6813, 0.5629], ["O", 0.9855, 0.734, 0.7187], ["La", 0.1304, 0.7993, 0.4958], ["La", 0.9146, 0.7144, 0.5884], ["O", 0.2655, 0.4547, 0.9542], ["O", 0.7609, 0.8411, 0.5646], ["N", 0.3364, 0.6964, 0.7953], ["La", 0.5152, 0.6967, 0.7574], ["La", 0.704, 0.0299, 0.7486], ["O", 0.3673, 0.1753, 0.5313], ["La", 0.3534, 0.053, 0.742], ["N", 0.2217, 0.9446, 0.7808], ["O", 0.539, 0.0477, 0.701], ["N", 0.8965, 0.3431, 0.9715], ["La", 0.3365, 0.5216, 0.8303], ["N", 0.5975, 0.6664, 0.6336], ["La", 0.1715, 0.1277, 0.5131], ["O", 0.3884, 0.1843, 0.7905], ["O", 0.5908, 0.9871, 0.6113], ["O", 0.7718, 0.5422, 0.9437], ["La", 0.0145, 0.4727, 0.5363], ["O", 0.7843, 0.5794, 0.5419], ["La", 0.2141, 0.163, 0.6506], ["La", 0.9808, 0.9312, 0.6775], ["Hf", 0.7675, 0.9673, 0.6075], ["N", 0.7869, 0.5565, 0.8], ["O", 0.1978, 0.4083, 0.7884], ["La", 0.542, 0.2488, 0.833], ["O", 0.2111, 0.3682, 0.8763], ["O", 0.5265, 0.5736, 0.5089], ["N", 0.7759, 0.8673, 0.6584], ["O", 0.3158, 0.7182, 0.4979], ["O", 0.5571, 0.8473, 0.5232], ["O", 0.1369, 0.154, 0.5828], ["N", 0.0967, 0.1623, 0.9721], ["La", 0.2199, 0.2242, 0.8257], ["La", 0.365, 0.3156, 0.5826], ["O", 0.4, 0.8213, 0.7177], ["La", 0.0143, 0.0176, 0.9227], ["O", 0.2026, 0.6018, 0.6987], ["N", 0.0642, 0.6761, 0.5458], ["O", 0.5443, 0.4528, 0.8119], ["Hf", 0.9658, 0.1523, 0.5973], ["La", 0.218, 0.7616, 0.7434], ["O", 0.082, 0.909, 0.8649], ["N", 0.8796, 0.5823, 0.6445], ["O", 0.9709, 0.5052, 0.8657], ["La", 0.8527, 0.2089, 0.8276], ["La", 0.2939, 0.8522, 0.8418], ["O", 0.215, 0.4107, 0.5338], ["O", 0.6917, 0.7278, 0.457], ["La", 0.5313, 0.4814, 0.6638], ["O", 0.3483, 0.3619, 0.6526], ["La", 0.9912, 0.4993, 0.7989], ["N", 0.4414, 0.5012, 0.8927], ["La", 0.4568, 0.0572, 0.9215], ["La", 0.3595, 0.6501, 0.9302], ["O", 0.9475, 0.4906, 0.4676], ["La", 0.7276, 0.2562, 0.5522], ["La", 0.7412, 0.9572, 0.5057], ["O", 0.2246, 0.9433, 0.5371], ["O", 0.6295, 0.1019, 0.8782], ["La", 0.7619, 0.7602, 0.9464], ["N", 0.4694, 0.2674, 0.9501], ["O", 0.779, 0.7457, 0.8804], ["O", 0.8434, 0.0769, 0.5505], ["O", 0.1867, 0.9655, 0.6626], ["N", 0.8764, 0.8796, 0.4443], ["N", 0.9445, 0.1944, 0.8932], ["N", 0.1503, 0.6227, 0.4415], ["La", 0.0352, 0.3685, 0.9135], ["O", 0.5351, 0.7525, 0.9498], ["O", 0.4645, 0.9053, 0.8722], ["La", 0.7246, 0.5265, 0.4801], ["O", 0.4516, 0.976, 0.4529], ["O", 0.261, 0.2002, 0.4572], ["O", 0.2591, 0.9989, 0.9456], ["O", 0.9166, 0.0266, 0.7357], ["O", 0.3796, 0.2056, 0.8772], ["O", 0.0435, 0.1617, 0.7992], ["La", 0.0099, 0.2251, 0.7308], ["La", 0.5058, 0.8586, 0.6587], ["N", 0.9995, 0.182, 0.6563], ["N", 0.6384, 0.1063, 0.4332], ["La", 0.4445, 0.9965, 0.5604], ["O", 0.768, 0.148, 0.6197], ["O", 0.8227, 0.0087, 0.8171], ["N", 0.9174, 0.3207, 0.5773], ["O", 0.4559, 0.501, 0.7261], ["O", 0.2173, 0.2045, 0.7191], ["O", 0.6752, 0.2045, 0.783], ["La", 0.8177, 0.7297, 0.7686], ["Hf", 0.0308, 0.6112, 0.6804], ["O", 0.9819, 0.7725, 0.9464], ["La", 0.58, 0.1809, 0.6486], ["La", 0.1896, 0.8594, 0.6025], ["La", 0.018, 0.9546, 0.7992], ["O", 0.0676, 0.7381, 0.6389], ["O", 0.0225, 0.4348, 0.6988], ["La", 0.6871, 0.4208, 0.7549], ["La", 0.0183, 0.7098, 0.8765], ["Hf", 0.7453, 0.687, 0.6669], ["N", 0.6443, 0.8565, 0.7819], ["La", 0.27, 0.4205, 0.7194], ["N", 0.7036, 0.3122, 0.4755], ["N", 0.6778, 0.3477, 0.6829], ["O", 0.5632, 0.3342, 0.5921], ["O", 0.72, 0.3318, 0.8669], ["O", 0.147, 0.6312, 0.9783]]}, "structure_after_r2scan": {"lattice_angstrom": [[11.361, 0.0, 0.0], [0.0, 11.361, 0.0], [0.0, 0.0, 34.103]], "sites_fractional": [["Ge", 0.9775, 0.972, 0.4254], ["Ge", 0.2817, 0.2785, 0.417], ["Ge", 0.0114, 0.5144, 0.4248], ["Ge", 0.2342, 0.7012, 0.4221], ["Ge", 0.5267, 0.0161, 0.4104], ["Ge", 0.7154, 0.2387, 0.431], ["Ge", 0.4998, 0.4874, 0.4206], ["Ge", 0.7774, 0.774, 0.4163], ["Ge", 0.1199, 0.3739, 0.3792], ["Ge", 0.3801, 0.1315, 0.373], ["Ge", 0.1282, 0.871, 0.3807], ["Ge", 0.3829, 0.6097, 0.374], ["Ge", 0.6269, 0.3724, 0.3754], ["Ge", 0.8748, 0.1316, 0.3832], ["Ge", 0.6312, 0.8696, 0.3718], ["Ge", 0.8812, 0.622, 0.3769], ["Ge", 0.9984, 0.2471, 0.3361], ["Ge", 0.2496, 0.9985, 0.3355], ["Ge", 0.0043, 0.7511, 0.3354], ["Ge", 0.2435, 0.4967, 0.3346], ["Ge", 0.5046, 0.2524, 0.3323], ["Ge", 0.7564, 0.0069, 0.3354], ["Ge", 0.498, 0.7471, 0.3331], ["Ge", 0.7519, 0.4998, 0.3346], ["Ge", 0.125, 0.125, 0.2915], ["Ge", 0.375, 0.375, 0.2915], ["Ge", 0.125, 0.625, 0.2915], ["Ge", 0.375, 0.875, 0.2915], ["Ge", 0.625, 0.125, 0.2915], ["Ge", 0.875, 0.375, 0.2915], ["Ge", 0.625, 0.625, 0.2915], ["Ge", 0.875, 0.875, 0.2915], ["Ge", 0.0, 0.0, 0.2498], ["Ge", 0.25, 0.25, 0.2498], ["Ge", 0.0, 0.5, 0.2498], ["Ge", 0.25, 0.75, 0.2498], ["Ge", 0.5, 0.0, 0.2498], ["Ge", 0.75, 0.25, 0.2498], ["Ge", 0.5, 0.5, 0.2498], ["Ge", 0.75, 0.75, 0.2498], ["Ge", 0.125, 0.375, 0.2082], ["Ge", 0.375, 0.125, 0.2082], ["Ge", 0.125, 0.875, 0.2082], ["Ge", 0.375, 0.625, 0.2082], ["Ge", 0.625, 0.375, 0.2082], ["Ge", 0.875, 0.125, 0.2082], ["Ge", 0.625, 0.875, 0.2082], ["Ge", 0.875, 0.625, 0.2082], ["Ge", 0.0, 0.25, 0.1666], ["Ge", 0.25, 0.0, 0.1666], ["Ge", 0.0, 0.75, 0.1666], ["Ge", 0.25, 0.5, 0.1666], ["Ge", 0.5, 0.25, 0.1666], ["Ge", 0.75, 0.0, 0.1666], ["Ge", 0.5, 0.75, 0.1666], ["Ge", 0.75, 0.5, 0.1666], ["Ge", 0.125, 0.125, 0.1249], ["Ge", 0.375, 0.375, 0.1249], ["Ge", 0.125, 0.625, 0.1249], ["Ge", 0.375, 0.875, 0.1249], ["Ge", 0.625, 0.125, 0.1249], ["Ge", 0.875, 0.375, 0.1249], ["Ge", 0.625, 0.625, 0.1249], ["Ge", 0.875, 0.875, 0.1249], ["Ge", 0.9994, 0.996, 0.0827], ["Ge", 0.2517, 0.2499, 0.0839], ["Ge", 0.9989, 0.503, 0.0844], ["Ge", 0.2468, 0.7558, 0.0815], ["Ge", 0.495, 0.0008, 0.0824], ["Ge", 0.7473, 0.2524, 0.0834], ["Ge", 0.5075, 0.4946, 0.0817], ["Ge", 0.7569, 0.7423, 0.0826], ["Ge", 0.1135, 0.3669, 0.0455], ["Ge", 0.3705, 0.1301, 0.0396], ["Ge", 0.1277, 0.8881, 0.0363], ["Ge", 0.3678, 0.6142, 0.0423], ["Ge", 0.6332, 0.373, 0.0366], ["Ge", 0.8637, 0.1162, 0.0446], ["Ge", 0.639, 0.8818, 0.0435], ["Ge", 0.8807, 0.6163, 0.0376], ["Ge", 0.9862, 0.2431, 0.0053], ["Ge", 0.2078, 0.0581, 0.9939], ["Ge", 0.0288, 0.7308, 0.9972], ["Ge", 0.2195, 0.5033, 0.0029], ["Ge", 0.5203, 0.2239, 0.9986], ["Ge", 0.7372, 0.0161, 0.9948], ["Ge", 0.5131, 0.7411, 0.0116], ["Ge", 0.7946, 0.4603, 0.9926], ["N", 0.6885, 0.6278, 0.7244], ["La", 0.478, 0.1864, 0.4791], ["La", 0.8562, 0.3636, 0.6527], ["O", 0.5985, 0.1006, 0.5285], ["La", 0.4957, 0.7731, 0.4675], ["La", 0.7365, 0.2084, 0.9245], ["O", 0.377, 0.8222, 0.6009], ["N", 0.3881, 0.3811, 0.4405], ["O", 0.8755, 0.3347, 0.7719], ["Hf", 0.3533, 0.3489, 0.9149], ["La", 0.6785, 0.5254, 0.8616], ["O", 0.388, 0.1229, 0.6156], ["O", 0.2254, 0.6714, 0.8801], ["O", 0.0461, 0.0041, 0.4706], ["N", 0.8064, 0.9696, 0.9498], ["N", 0.6133, 0.105, 0.9786], ["O", 0.9473, 0.9528, 0.6102], ["La", 0.3131, 0.516, 0.4929], ["O", 0.0079, 0.7127, 0.8084], ["La", 0.6571, 0.9027, 0.8526], ["La", 0.5884, 0.6879, 0.5679], ["O", 0.9763, 0.7262, 0.7202], ["La", 0.0932, 0.7936, 0.4966], ["La", 0.9012, 0.6955, 0.5898], ["O", 0.2594, 0.4521, 0.9555], ["O", 0.7565, 0.8347, 0.5679], ["N", 0.3274, 0.6894, 0.7982], ["La", 0.5025, 0.69, 0.7579], ["La", 0.6941, 0.0175, 0.7497], ["O", 0.3563, 0.1631, 0.5326], ["La", 0.3439, 0.0417, 0.7436], ["N", 0.2132, 0.9385, 0.7843], ["O", 0.5274, 0.0378, 0.7028], ["N", 0.8907, 0.3408, 0.9745], ["La", 0.3254, 0.5151, 0.8307], ["N", 0.5827, 0.667, 0.6388], ["La", 0.1592, 0.1163, 0.5153], ["O", 0.3794, 0.1745, 0.7924], ["O", 0.5819, 0.9721, 0.6134], ["O", 0.7525, 0.5378, 0.9498], ["La", 0.016, 0.4547, 0.5379], ["O", 0.7608, 0.569, 0.5463], ["La", 0.2066, 0.1501, 0.6528], ["La", 0.9762, 0.9225, 0.6797], ["Hf", 0.759, 0.9544, 0.6125], ["N", 0.7766, 0.554, 0.8028], ["O", 0.1865, 0.4016, 0.7897], ["La", 0.532, 0.2424, 0.8335], ["O", 0.202, 0.357, 0.8792], ["O", 0.4927, 0.5928, 0.5136], ["N", 0.77, 0.863, 0.6639], ["O", 0.2945, 0.7264, 0.4734], ["O", 0.5564, 0.8482, 0.5236], ["O", 0.1286, 0.1445, 0.5845], ["N", 0.0898, 0.1557, 0.9748], ["La", 0.2098, 0.2167, 0.8256], ["La", 0.3542, 0.3043, 0.5849], ["O", 0.3846, 0.8164, 0.7207], ["La", 0.0053, 0.012, 0.924], ["O", 0.1899, 0.594, 0.7029], ["N", 0.055, 0.6652, 0.5458], ["O", 0.5322, 0.4509, 0.8132], ["Hf", 0.9573, 0.1445, 0.5996], ["La", 0.2026, 0.7538, 0.7472], ["O", 0.0757, 0.9024, 0.868], ["N", 0.864, 0.577, 0.6481], ["O", 0.9689, 0.4969, 0.8667], ["La", 0.8411, 0.2009, 0.8281], ["La", 0.2875, 0.8456, 0.8437], ["O", 0.2145, 0.4048, 0.5371], ["O", 0.6923, 0.7086, 0.4547], ["La", 0.5217, 0.4693, 0.6629], ["O", 0.337, 0.3486, 0.6544], ["La", 0.9803, 0.4917, 0.799], ["N", 0.4345, 0.4941, 0.8947], ["La", 0.4484, 0.0527, 0.9227], ["La", 0.3538, 0.6435, 0.9295], ["O", 0.9328, 0.4726, 0.4682], ["La", 0.7207, 0.2572, 0.5551], ["La", 0.7394, 0.9656, 0.5083], ["O", 0.2017, 0.9243, 0.5359], ["O", 0.6186, 0.096, 0.8795], ["La", 0.7577, 0.7522, 0.9478], ["N", 0.4548, 0.2611, 0.953], ["O", 0.768, 0.7369, 0.8834], ["O", 0.8453, 0.0816, 0.5482], ["O", 0.1886, 0.9496, 0.6638], ["N", 0.8712, 0.8682, 0.4455], ["N", 0.9322, 0.1875, 0.8958], ["N", 0.1299, 0.6017, 0.4459], ["La", 0.0265, 0.3613, 0.914], ["O", 0.5338, 0.7345, 0.9612], ["O", 0.4575, 0.883, 0.8808], ["La", 0.7245, 0.5207, 0.4839], ["O", 0.4478, 0.9712, 0.4536], ["O", 0.2462, 0.1986, 0.4593], ["O", 0.2563, 0.9927, 0.9497], ["O", 0.9092, 0.0161, 0.7378], ["O", 0.3723, 0.1976, 0.8788], ["O", 0.0313, 0.1553, 0.802], ["La", 0.9983, 0.2161, 0.7318], ["La", 0.4776, 0.852, 0.6597], ["N", 0.9927, 0.168, 0.6588], ["N", 0.6391, 0.0988, 0.4365], ["La", 0.439, 0.9901, 0.5621], ["O", 0.7607, 0.1368, 0.62], ["O", 0.8144, 0.9985, 0.8199], ["N", 0.9124, 0.3184, 0.5806], ["O", 0.4491, 0.4879, 0.7258], ["O", 0.2052, 0.1952, 0.7211], ["O", 0.6645, 0.1911, 0.7849], ["La", 0.8071, 0.7261, 0.7712], ["Hf", 0.0213, 0.6036, 0.6819], ["O", 0.9745, 0.7635, 0.9493], ["La", 0.5724, 0.1692, 0.6508], ["La", 0.1772, 0.8481, 0.602], ["La", 0.0097, 0.9479, 0.8014], ["O", 0.0597, 0.7227, 0.6391], ["O", 0.0128, 0.4262, 0.6993], ["La", 0.6759, 0.4177, 0.7553], ["La", 0.0117, 0.7018, 0.8771], ["Hf", 0.7328, 0.6839, 0.6708], ["N", 0.6286, 0.8488, 0.7851], ["La", 0.2608, 0.4106, 0.7201], ["N", 0.6922, 0.3096, 0.478], ["N", 0.6672, 0.34, 0.6845], ["O", 0.5515, 0.3296, 0.5954], ["O", 0.7089, 0.3291, 0.8684], ["O", 0.1435, 0.6292, 0.9821]]}, "definitions": "The barrier for holes is the channel's valence edge less the insulator's, and that for electrons is the insulator's conduction edge less the channel's. By our own rule, the glass's valence edge passes over one filled level for every 20 anions, which in oxides usually puts it 0.2 to 0.7 eV under the highest, and with nitrogen can put it further. Its conduction edge passes over up to as many empty levels that are spread over fewer than ten atoms.", "notes_on_the_results": {"why_null": "Most of this design's stacks have no gap, so charge can cross their interfaces and pin the line-up. The mean barriers are left null, as are those of each stack with no gap."}, "run_times": ["r²SCAN and HSE06 on the channel's crystal in our DFT code (8 atoms): 44 s on 16 vCPUs (Intel Xeon).", "melt, quench and vibrations of the glass with PET-MAD, 6 runs (94 atoms): 1,644 to 1,760 s each on 4 vCPUs (AMD EPYC).", "r²SCAN relaxation of the glass in our DFT code, 6 runs (94 atoms): 402 to 1,306 s each on 16 vCPUs (AMD EPYC, Intel Xeon).", "levels of the glass in our DFT code, once with HSE06 and twice with dielectric-dependent PBE0, 6 runs (94 atoms): 404 to 981 s each on 16 vCPUs (AMD EPYC, Intel Xeon).", "melt and quench of the insulator on the channel with PET-MAD, 10 runs (217 atoms): 721 to 1,176 s each on 16 vCPUs (AMD EPYC, Intel Xeon).", "r²SCAN relaxation of the stack in our DFT code, 10 runs (217 atoms): 550 to 1,629 s each on 16 vCPUs (AMD EPYC, Intel Xeon)."]}